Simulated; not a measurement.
{"formula": "Hf2GaAl", "space_group": "P2_1/m", "property": "Bader charges", "method": {"name": "r²SCAN, with Bader's analysis of the density", "program": "our DFT code", "known_error": "In our tests on over 100 crystals, our DFT code's and VASP's mean charges of an element differed by 0.01 e in the median, and by about 0.3 e at most, in perchlorates, where our DFT code's match a calculation with all the electrons."}, "notes": ["A Bader charge is not an oxidation state: in a salt it's usually smaller, and in an alloy it also counts how the atoms share the space.", "Our own script averages the atoms' charges, and gives any maximum of the density on a bond between two like atoms of a non-metal or metalloid to those atoms.", "Electrons between the atoms, as in an electride, count as an atom's unless the density has a maximum there.", "The values leave out spin–orbit coupling."], "structure": {"cell": {"a": 5.597, "b": 4.149, "c": 6.671, "beta": 107.28}, "sites": [["Hf", "2e", 0.1771, 0.25, 0.4186], ["Hf", "2e", 0.1773, 0.25, 0.9204], ["Ga", "2e", 0.6441, 0.25, 0.7866], ["Al", "2e", 0.6433, 0.25, 0.2849]], "relaxed_in": "r²SCAN", "starting_structure": "a calculated one from the Alexandria database"}, "values": {"mean_charges_e": {"Hf": 1.03, "Ga": -1.77, "Al": -0.28}, "mean_basin_volumes_Å3": {"Hf": 17.1, "Ga": 22.9, "Al": 16.8}}, "ground_state": {"method": "r²SCAN", "program": "our DFT code", "energy_above_hull_meV_per_atom": 39, "magnetic_order": "none"}, "run_times": {"this_property": ["Our DFT code, r²SCAN single point with Bader charges (8 atoms, 588 k-points): 11 s on 16 vCPUs (AMD EPYC)."]}}